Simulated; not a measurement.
{"formula": "PrCu3Fe4O12", "space_group": "Im-3", "property": "electronic permittivity and Born charges", "method": {"name": "HSE06 perturbation theory, with the ions held, on the structure from r²SCAN+U (U = 2.5 eV on Fe), in its magnetic order", "program": "our DFT code", "known_error": "In our tests of HSE06 on 15 magnetic insulators, beside four in which it gave no value or didn't finish, the electronic permittivity was typically 6% from the measured one, and no crystal's mean error was much over 10%, except in two compounds of Eu, whose values were 20 and 51% too high, but no tested crystal had 4f in the core."}, "notes": ["The indices and the reflectance, at normal incidence, hold well below the gap and above the vibrations, and the polarisability is by Clausius and Mossotti's relation.", "Tensors have x along a and y in the plane of a and b, and a Born tensor is that of the atom at its site's listed position, with a row for each direction of the field.", "The structure's stability wasn't tested in HSE06.", "The remaining notes are on the crystal's structure and ground state.", "The measured crystal that matches it was made under high pressure, and may be only metastable at normal pressure.", "Pr is calculated as trivalent, with its 4f electrons held in the core, so their moment and levels are left out. Its PAW file is pslibrary's, regenerated with an added f projector that was set by agreement with VASP.", "Pr's filled 4f level can really lie above the anions' bands, and narrow the gap greatly.", "In our tests on oxides, the gap in r²SCAN with a U missed measured ones by 0.5 eV on average, and was about as often too wide as too narrow.", "r²SCAN+U can choose the wrong magnetic order, or give one to a crystal that really has none."], "caution": "Some of these results are doubtful; see the notes after them.", "structure": {"cell": {"a": 7.412}, "sites": [["Pr", "2a", 0, 0, 0], ["Cu", "6b", 0, 0.5, 0.5], ["Fe", "8c", 0.25, 0.25, 0.25], ["O", "24g", 0, 0.1667, 0.312]], "relaxed_in": "r²SCAN+U (U = 2.5 eV on Fe)", "starting_structure": "a measured one from the Crystallography Open Database"}, "values": {"electronic_permittivity": 7.6, "refractive_index": 2.76, "principal_refractive_indices": [2.757, 2.757, 2.757], "birefringence": 0.0, "reflectance_below_the_gap": 0.219, "electronic_polarisability_Å3_per_formula_unit": 33.4, "electronic_permittivity_tensor": [[7.6, 0, 0], [0, 7.6, 0], [0, 0, 7.6]], "born_charges_e": [{"site": "Pr", "mean": 4.37}, {"site": "Cu", "mean": 2.28, "tensor": [[3.6, 0, 0], [0, 1.39, 0], [0, 0, 1.87]]}, {"site": "Fe", "mean": 4.49, "tensor": [[4.49, -0.88, 0.34], [0.34, 4.49, -0.88], [-0.88, 0.34, 4.49]]}, {"site": "O", "mean": -2.43, "tensor": [[-3.06, 0, 0], [0, -1.79, 0.74], [0, 0.88, -2.44]]}]}, "ground_state": {"method": "r²SCAN+U", "program": "our DFT code", "energy_above_hull_meV_per_atom": 0, "magnetic_order_without_4f_moments": "antiferromagnetic"}, "notes_on_the_results": {"notes": ["Where the gap without exact exchange is narrow or closed, as it is here, HSE06's electronic permittivity can be far off."]}, "run_times": {"this_property": ["Our DFT code, HSE06 single point (40 atoms, 3×3×3 k-mesh, spin-polarised): 5.2 min on 16 vCPUs (AMD EPYC).", "Our DFT code, HSE06 DFPT permittivity and Born charges with their ground state (40 atoms, 3×3×3 k-mesh, spin-polarised): 26 min on 32 vCPUs (AMD EPYC).", "Together these used 15 vCPU-hours."]}}